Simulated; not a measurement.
{"series": "recombinative desorption, as the cover of the other sites changes (reaction: Cl* + H* → HCl(g); crystal: Si; face: (001)-2×1; a guest atom: with one C atom just under the site; at neighbouring atoms of two dimers in one row (Si–Cl and Si–H))", "what_changes": "the cover of the other sites", "about": "These values are gathered from the members' own records, and the series may have further members that aren't given here. A pair of members is compared in the methods that have both. The methods disagree on it if two put it in opposite orders, each by more than any stated margin, and it's otherwise too close to tell if one is within that margin. Signs are counted likewise. A percentage is null where the mean size is within the margin. Agreement between methods doesn't show that they're right.", "quantities": [{"quantity": "the barrier from the lowest earlier minimum on the surface to the saddle, in eV", "methods_and_checks": [{"for": ["H"], "about": "Plane-wave PAW DFT on slabs in the DFT code, with no zero-point terms. A learned potential proposed the structures, r²SCAN+rVV10 converged them, and any other method is a single point on those. This sort of step missed our check against measurements. Against 6 measured barriers to the desorption of H₂ from Si, Ge and diamond, and of HCl and HBr from Ge, with zero-point terms added and the lowest of our mechanisms for each, r²SCAN+rVV10 was off by 0.33 eV on average (15% of their mean size), and too high in 4. On the same structures the error was 0.34 eV (15%) in HSE06-D3(BJ), 0.43 eV (19%) in rev-vdW-DF2, 0.49 eV (21%) in RPBE. Of 8 differences over 0.3 eV between those cases, r²SCAN+rVV10 had the right sign in 8, and was off by 0.63 eV (39%) on average. Most of the references rest on desorption peaks with an assumed prefactor, and are uncertain by about 15%. The largest misses, on diamond, are each for one mechanism. RPBE has no dispersion term, so can put a state that dispersion binds, as it does a large adsorbed molecule, far too high. The methods' agreement is therefore also counted without it. A value “on a cluster” is a hybrid's on the slab, corrected to the named method on a cluster that is cut from it, and so isn't independent of that hybrid's."}, {"for": ["none"], "about": "Plane-wave PAW DFT on slabs in the DFT code, with no zero-point terms. A learned potential proposed the structures, r²SCAN+rVV10 converged them, and any other method is a single point on those. This sort of step missed our check against measurements. Against 6 measured barriers to the desorption of H₂ from Si, Ge and diamond, and of HCl and HBr from Ge, with zero-point terms added and the lowest of our mechanisms for each, r²SCAN+rVV10 was off by 0.33 eV on average (15% of their mean size), and too high in 4. On the same structures the error was 0.34 eV (15%) in HSE06-D3(BJ), 0.43 eV (19%) in rev-vdW-DF2, 0.49 eV (21%) in RPBE. Of 8 differences over 0.3 eV between those cases, r²SCAN+rVV10 had the right sign in 8, and was off by 0.63 eV (39%) on average. Most of the references rest on desorption peaks with an assumed prefactor, and are uncertain by about 15%. The largest misses, on diamond, are each for one mechanism. RPBE has no dispersion term, so can put a state that dispersion binds, as it does a large adsorbed molecule, far too high. The methods' agreement is therefore also counted without it."}], "members": [{"member": "H", "note": "Its own record lists a doubt. Its saddle is very loose, or another motion's.", "r²SCAN+rVV10": 3.09, "HSE06-D3(BJ)": 3.08, "rev-vdW-DF2": 2.8, "RPBE": 2.68, "ωB97M-V on a cluster": 3.33}, {"member": "none", "note": "Its own record lists a doubt. In one of its states a bare dimer is flat, and the methods disagree on what that costs.", "r²SCAN+rVV10": 2.84, "HSE06-D3(BJ)": 2.76, "rev-vdW-DF2": 2.41, "RPBE": 2.46}], "agreement": {"margin": 0.03, "all methods but RPBE and ωB97M-V on a cluster": {"on_each_member's_sign": {"agree": 2, "disagree": 0}, "on_each_pair's_order": {"agree": 1, "disagree": 0}}, "all methods": {"on_each_member's_sign": {"agree": 2, "disagree": 0}, "on_each_pair's_order": {"agree": 1, "disagree": 0}}, "HSE06-D3(BJ) against r²SCAN+rVV10": {"on_each_member's_sign": {"agree": 2, "disagree": 0}, "on_each_pair's_order": {"agree": 1, "disagree": 0}, "mean_difference": -0.045, "mean_absolute_difference_as_percent_of_the_mean_size": 1.5, "mean_absolute_difference_in_changes_between_members_as_percent_of_their_mean_size": 28.0}, "rev-vdW-DF2 against r²SCAN+rVV10": {"on_each_member's_sign": {"agree": 2, "disagree": 0}, "on_each_pair's_order": {"agree": 1, "disagree": 0}, "mean_difference": -0.36, "mean_absolute_difference_as_percent_of_the_mean_size": 12.1, "mean_absolute_difference_in_changes_between_members_as_percent_of_their_mean_size": 56.0}, "RPBE against r²SCAN+rVV10": {"on_each_member's_sign": {"agree": 2, "disagree": 0}, "on_each_pair's_order": {"agree": 1, "disagree": 0}, "mean_difference": -0.395, "mean_absolute_difference_as_percent_of_the_mean_size": 13.3, "mean_absolute_difference_in_changes_between_members_as_percent_of_their_mean_size": 12.0}}}, {"quantity": "the largest rise on the whole way from the reactants to the products, any desorption included, in eV", "methods_and_checks": [{"for": ["H"], "about": "Plane-wave PAW DFT on slabs in the DFT code, with no zero-point terms. A learned potential proposed the structures, r²SCAN+rVV10 converged them, and any other method is a single point on those. This sort of step missed our check against measurements. Against 6 measured barriers to the desorption of H₂ from Si, Ge and diamond, and of HCl and HBr from Ge, with zero-point terms added and the lowest of our mechanisms for each, r²SCAN+rVV10 was off by 0.33 eV on average (15% of their mean size), and too high in 4. On the same structures the error was 0.34 eV (15%) in HSE06-D3(BJ), 0.43 eV (19%) in rev-vdW-DF2, 0.49 eV (21%) in RPBE. Of 8 differences over 0.3 eV between those cases, r²SCAN+rVV10 had the right sign in 8, and was off by 0.63 eV (39%) on average. Most of the references rest on desorption peaks with an assumed prefactor, and are uncertain by about 15%. The largest misses, on diamond, are each for one mechanism. RPBE has no dispersion term, so can put a state that dispersion binds, as it does a large adsorbed molecule, far too high. The methods' agreement is therefore also counted without it. A value “on a cluster” is a hybrid's on the slab, corrected to the named method on a cluster that is cut from it, and so isn't independent of that hybrid's."}, {"for": ["none"], "about": "Plane-wave PAW DFT on slabs in the DFT code, with no zero-point terms. A learned potential proposed the structures, r²SCAN+rVV10 converged them, and any other method is a single point on those. This sort of step missed our check against measurements. Against 6 measured barriers to the desorption of H₂ from Si, Ge and diamond, and of HCl and HBr from Ge, with zero-point terms added and the lowest of our mechanisms for each, r²SCAN+rVV10 was off by 0.33 eV on average (15% of their mean size), and too high in 4. On the same structures the error was 0.34 eV (15%) in HSE06-D3(BJ), 0.43 eV (19%) in rev-vdW-DF2, 0.49 eV (21%) in RPBE. Of 8 differences over 0.3 eV between those cases, r²SCAN+rVV10 had the right sign in 8, and was off by 0.63 eV (39%) on average. Most of the references rest on desorption peaks with an assumed prefactor, and are uncertain by about 15%. The largest misses, on diamond, are each for one mechanism. RPBE has no dispersion term, so can put a state that dispersion binds, as it does a large adsorbed molecule, far too high. The methods' agreement is therefore also counted without it."}], "members": [{"member": "H", "note": "Its own record lists a doubt.", "r²SCAN+rVV10": 3.27, "HSE06-D3(BJ)": 3.29, "rev-vdW-DF2": 3.18, "RPBE": 2.79}, {"member": "none", "note": "Its own record lists a doubt. In one of its states a bare dimer is flat, and the methods disagree on what that costs.", "r²SCAN+rVV10": 3.15, "HSE06-D3(BJ)": 3.12, "rev-vdW-DF2": 2.85, "RPBE": 2.55}], "agreement": {"margin": 0.03, "all methods but RPBE": {"on_each_member's_sign": {"agree": 2, "disagree": 0}, "on_each_pair's_order": {"agree": 1, "disagree": 0}}, "all methods": {"on_each_member's_sign": {"agree": 2, "disagree": 0}, "on_each_pair's_order": {"agree": 1, "disagree": 0}}, "HSE06-D3(BJ) against r²SCAN+rVV10": {"on_each_member's_sign": {"agree": 2, "disagree": 0}, "on_each_pair's_order": {"agree": 1, "disagree": 0}, "mean_difference": -0.005, "mean_absolute_difference_as_percent_of_the_mean_size": 0.8, "mean_absolute_difference_in_changes_between_members_as_percent_of_their_mean_size": 41.7}, "rev-vdW-DF2 against r²SCAN+rVV10": {"on_each_member's_sign": {"agree": 2, "disagree": 0}, "on_each_pair's_order": {"agree": 1, "disagree": 0}, "mean_difference": -0.195, "mean_absolute_difference_as_percent_of_the_mean_size": 6.1, "mean_absolute_difference_in_changes_between_members_as_percent_of_their_mean_size": 175.0}, "RPBE against r²SCAN+rVV10": {"on_each_member's_sign": {"agree": 2, "disagree": 0}, "on_each_pair's_order": {"agree": 1, "disagree": 0}, "mean_difference": -0.54, "mean_absolute_difference_as_percent_of_the_mean_size": 16.8, "mean_absolute_difference_in_changes_between_members_as_percent_of_their_mean_size": 100.0}}}, {"quantity": "the reaction energy, in eV", "methods_and_checks": [{"for": ["H"], "about": "Plane-wave PAW DFT on slabs in the DFT code, with no zero-point terms. A learned potential proposed the structures, r²SCAN+rVV10 converged them, and any other method is a single point on those. This sort of step missed our check against measurements. Against 6 measured barriers to the desorption of H₂ from Si, Ge and diamond, and of HCl and HBr from Ge, with zero-point terms added and the lowest of our mechanisms for each, r²SCAN+rVV10 was off by 0.33 eV on average (15% of their mean size), and too high in 4. On the same structures the error was 0.34 eV (15%) in HSE06-D3(BJ), 0.43 eV (19%) in rev-vdW-DF2, 0.49 eV (21%) in RPBE. Of 8 differences over 0.3 eV between those cases, r²SCAN+rVV10 had the right sign in 8, and was off by 0.63 eV (39%) on average. Most of the references rest on desorption peaks with an assumed prefactor, and are uncertain by about 15%. The largest misses, on diamond, are each for one mechanism. RPBE has no dispersion term, so can put a state that dispersion binds, as it does a large adsorbed molecule, far too high. The methods' agreement is therefore also counted without it. A value “on a cluster” is a hybrid's on the slab, corrected to the named method on a cluster that is cut from it, and so isn't independent of that hybrid's."}, {"for": ["none"], "about": "Plane-wave PAW DFT on slabs in the DFT code, with no zero-point terms. A learned potential proposed the structures, r²SCAN+rVV10 converged them, and any other method is a single point on those. This sort of step missed our check against measurements. Against 6 measured barriers to the desorption of H₂ from Si, Ge and diamond, and of HCl and HBr from Ge, with zero-point terms added and the lowest of our mechanisms for each, r²SCAN+rVV10 was off by 0.33 eV on average (15% of their mean size), and too high in 4. On the same structures the error was 0.34 eV (15%) in HSE06-D3(BJ), 0.43 eV (19%) in rev-vdW-DF2, 0.49 eV (21%) in RPBE. Of 8 differences over 0.3 eV between those cases, r²SCAN+rVV10 had the right sign in 8, and was off by 0.63 eV (39%) on average. Most of the references rest on desorption peaks with an assumed prefactor, and are uncertain by about 15%. The largest misses, on diamond, are each for one mechanism. RPBE has no dispersion term, so can put a state that dispersion binds, as it does a large adsorbed molecule, far too high. The methods' agreement is therefore also counted without it."}], "members": [{"member": "H", "note": "Its own record lists a doubt.", "r²SCAN+rVV10": 3.27, "HSE06-D3(BJ)": 3.29, "rev-vdW-DF2": 3.18, "RPBE": 2.77}, {"member": "none", "note": "Its own record lists a doubt. In one of its states a bare dimer is flat, and the methods disagree on what that costs.", "r²SCAN+rVV10": 3.15, "HSE06-D3(BJ)": 3.12, "rev-vdW-DF2": 2.85, "RPBE": 2.5}], "agreement": {"margin": 0.03, "all methods but RPBE": {"on_each_member's_sign": {"agree": 2, "disagree": 0}, "on_each_pair's_order": {"agree": 1, "disagree": 0}}, "all methods": {"on_each_member's_sign": {"agree": 2, "disagree": 0}, "on_each_pair's_order": {"agree": 1, "disagree": 0}}, "HSE06-D3(BJ) against r²SCAN+rVV10": {"on_each_member's_sign": {"agree": 2, "disagree": 0}, "on_each_pair's_order": {"agree": 1, "disagree": 0}, "mean_difference": -0.005, "mean_absolute_difference_as_percent_of_the_mean_size": 0.8, "mean_absolute_difference_in_changes_between_members_as_percent_of_their_mean_size": 41.7}, "rev-vdW-DF2 against r²SCAN+rVV10": {"on_each_member's_sign": {"agree": 2, "disagree": 0}, "on_each_pair's_order": {"agree": 1, "disagree": 0}, "mean_difference": -0.195, "mean_absolute_difference_as_percent_of_the_mean_size": 6.1, "mean_absolute_difference_in_changes_between_members_as_percent_of_their_mean_size": 175.0}, "RPBE against r²SCAN+rVV10": {"on_each_member's_sign": {"agree": 2, "disagree": 0}, "on_each_pair's_order": {"agree": 1, "disagree": 0}, "mean_difference": -0.575, "mean_absolute_difference_as_percent_of_the_mean_size": 17.9, "mean_absolute_difference_in_changes_between_members_as_percent_of_their_mean_size": 125.0}}}]}